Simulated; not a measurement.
{"formula": "NiFe2(PO4)3", "space_group": "R-3c", "property": "electric field gradients and quadrupole couplings", "method": {"name": "r²SCAN+U (U = 2.4 eV on Ni and 2.5 eV on Fe)", "program": "our DFT code", "known_error": "In our tests on 74 crystals, none a known magnet or with a U, 83 quadrupole couplings lay typically 10% from the measured ones, but small ones can be far off, and in four salts with nearly degenerate d orbitals Fe's Mössbauer splittings were mostly 1.6 to 3 times too large."}, "notes": ["The gradients are for atoms at rest. Vzz is the tensor's principal value of largest size. A coupling is the size of eQVzz/h, for the isotope's tabulated quadrupole moment Q (Stone, IAEA, INDC(NDS)-0833, 2021). A site's number counts its element's sites in the structure's order.", "The gradient at Ni is less sure than the known error says. In our repeats of gradients over 0.3 × 10²¹ V/m² that passed our other checks, our DFT code's and VASP's sizes differed by over a quarter at 17 of 48 sites of Ni and 12 of 44 of Ir, against 4% of all others.", "The gradients are those of the magnetic state, whose order, uneven filling of the orbitals or slight distortion can give a site a gradient or an asymmetry that the structure's symmetry forbids. Where it makes a site's atoms differ, the largest is given. An NQR line leaves out the hyperfine field of that order, which would split it.", "The remaining notes are on the crystal's structure and ground state.", "r²SCAN+U can choose the wrong magnetic order, or give one to a crystal that really has none."], "caution": "Some of these results are doubtful; see the notes after them.", "values": {"sites": {"Ni": {"Vzz_1e21_V_per_m2": 0.12, "asymmetry": 0.0, "isotope": "61Ni", "quadrupole_coupling_size_MHz": 0.488, "highest_NQR_line_MHz": 0.244}, "Fe": {"Vzz_1e21_V_per_m2": 1.3, "asymmetry": 0.0}, "P": {"Vzz_1e21_V_per_m2": 1.24, "asymmetry": 0.11}, "O1": {"Vzz_1e21_V_per_m2": 9.87, "asymmetry": 0.25, "Vzz_axis": "at 14° to its shortest bond (to P)", "isotope": "17O", "quadrupole_coupling_size_MHz": 6.11, "highest_NQR_line_MHz": 1.81}, "O2": {"Vzz_1e21_V_per_m2": 8.72, "asymmetry": 0.96, "Vzz_axis": "towards a neighbouring P", "isotope": "17O", "quadrupole_coupling_size_MHz": 5.4, "highest_NQR_line_MHz": 1.44}}}, "structure": {"cell": {"a": 8.539, "c": 20.383}, "sites": [["Ni", "6b", 0, 0, 0], ["Fe", "12c", 0, 0, 0.144], ["P", "18e", 0.2966, 0, 0.25], ["O", "36f", 0.0092, 0.2014, 0.3116], ["O", "36f", 0.0148, 0.1802, 0.926]], "relaxed_in": "r²SCAN+U (U = 2.4 eV on Ni and 2.5 eV on Fe)", "starting_structure": "a calculated one from the Materials Project"}, "ground_state": {"method": "r²SCAN+U", "program": "our DFT code", "energy_above_hull_meV_per_atom": 67, "magnetic_order": "ferromagnetic"}, "notes_on_the_results": {"notes": ["By Löwdin's projections, O1's p orbital along the axis of Vzz holds 1.57 electrons, and the two across it 1.78 each on average; O2's p orbital along the axis of Vzz holds 1.58 electrons, and the two across it 1.78 each on average. These counts move charge from anions to cations, so they compare only between sites with like neighbours, and to about 0.03 electron. In our tests such counts followed large changes of a gradient, but not always those of about 10%.", "At Ni, Fe and P, a coarser mesh of k-points may change the gradient by up to a quarter, or by 0.04 × 10²¹ V/m² where it is small.", "Where the asymmetry is near 1, Vzz's sign and axis say little.", "The remaining notes are on the crystal's structure and ground state.", "The electrons with a U may settle in several states, and this is the lowest that a search found in this cell.", "The ground state's Fermi level lies about 0.2 eV below a gap of about 2.4 eV, with 2 holes between them for every 36 atoms.", "The crystal comes out as a metal with its U, which suits insulators: a U favours moments, and an order of charges or orbitals that would open a gap can be missed."]}, "run_times": {"this_property": ["Our DFT code, r²SCAN+U single point with electric field gradients, 2 runs (36 atoms, spin-polarised): 48 s (5×5×5 k-mesh) and 60 s (6×6×6 k-mesh) on 16 vCPUs (AMD EPYC).", "Our DFT code, r²SCAN+U single point (36 atoms, 6×6×6 k-mesh, spin-polarised): 93 s on 16 vCPUs (AMD EPYC).", "Together these used 54 vCPU-minutes."]}}